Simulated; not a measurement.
{"series": "The size of Co on a site of Ni in metals", "what_changes": "the host", "about": "These values are gathered from the members' own records, and the series may have further members that aren't given here. A pair of members is compared in the methods that have both. The methods disagree on it if two put it in opposite orders, each by more than any stated margin, and it's otherwise too close to tell if one is within that margin. Signs are counted likewise. A percentage is null where the mean size is within the margin. Agreement between methods doesn't show that they're right.", "quantities": [{"quantity": "the relaxation volume, in Å³", "methods_and_checks": ["Plane-wave PAW DFT, from supercells' stresses, with each method on its own lattice. On about 4×4×4 k-points the main method (PBEsol, or RPBE in Fe, Co and Ni) missed 63 measured volumes of solutes and vacancies in elemental metals by just over 25% of their mean size on average, with every clear sign right, which narrowly fails a mark that was set beforehand. It was worst in iron and for both vacancies that were checked, whose contractions came out about twice the measured ones. No compound was checked. The series' departures from straight lines depend on the k-mesh, and are unsure."], "members": [{"member": "B2 NiAl", "PBEsol": -0.8, "r²SCAN": 0.2, "RPBE": -0.9}, {"member": "fluorite-type NiSi2", "PBEsol": -3.1, "r²SCAN": -3.5, "RPBE": -3.5}, {"member": "orthorhombic NiSi", "PBEsol": -0.7, "r²SCAN": -0.9, "RPBE": -0.9}], "agreement": {"margin": 0.7, "all methods": {"on_each_member's_sign": {"agree": 1, "disagree": 0, "too_close_to_tell": 2}, "on_each_pair's_order": {"agree": 2, "disagree": 0, "too_close_to_tell": 1}}, "r²SCAN against PBEsol": {"on_each_member's_sign": {"agree": 1, "disagree": 0, "too_close_to_tell": 2}, "on_each_pair's_order": {"agree": 2, "disagree": 0, "too_close_to_tell": 1}, "mean_difference": 0.133, "mean_absolute_difference_as_percent_of_the_mean_size": 34.8, "mean_absolute_difference_in_changes_between_members_as_percent_of_their_mean_size": 58.3}, "RPBE against PBEsol": {"on_each_member's_sign": {"agree": 2, "disagree": 0, "too_close_to_tell": 1}, "on_each_pair's_order": {"agree": 2, "disagree": 0, "too_close_to_tell": 1}, "mean_difference": -0.233, "mean_absolute_difference_as_percent_of_the_mean_size": 15.2, "mean_absolute_difference_in_changes_between_members_as_percent_of_their_mean_size": 12.5}}}]}